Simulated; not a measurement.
{"formula": "LaSnTe", "space_group": "P4/nmm", "property": "band gap", "method": {"name": "HSE06, without phonons or spin–orbit coupling", "program": "dft", "known_error": "In our tests HSE06 closed several narrow gaps, of up to 0.3 eV, and an optical one of 0.75 eV. A zero can also be false where the real crystal has a lower symmetry."}, "notes": ["The calculation keeps the crystal's symmetry, so it could miss a gap that needs orbitals or charges to order, or atoms to pair."], "values": {"band_gap_eV": 0.0, "band_gap_with_spin_orbit_eV": null}, "structure": {"origin_choice": 2, "cell": {"a": 4.37, "c": 9.866}, "sites": [["La", "2c", 0.25, 0.25, 0.2841], ["Sn", "2a", 0.75, 0.25, 0], ["Te", "2c", 0.25, 0.25, 0.6266]], "relaxed_in": "r²SCAN+rVV10", "starting_structure": "a calculated one from the Alexandria database"}, "ground_state": {"method": "r²SCAN+rVV10", "program": "dft", "energy_above_hull_meV_per_atom": 49, "band_gap_eV": 0.0, "band_gap_with_spin_orbit_eV": 0.0, "magnetic_order": "none"}, "notes_on_the_results": {"notes": ["HSE06 with spin–orbit coupling wasn't run, since so plain a metal would have no gap with it either."]}, "run_times": {"this_property": ["HSE06 single point with band energies (6 atoms, 72 k-points, bands at 6 k-points): 22 s on 16 vCPUs (AMD EPYC)."]}}